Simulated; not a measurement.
{"formula": "TlNiMnSe3", "space_group": "P2_1/m", "property": "orbital make-up of the electronic states", "method": {"name": "r²SCAN, with Löwdin's projections of the states", "program": "our DFT code", "known_error": "In our tests on 61 crystals, our DFT code and VASP agreed within 0.05 eV on a centre and 1 point on a share nine times in ten, but another choice of orbitals often changes a share by 10 to 60% of itself, and typically moves a centre by 0.1 eV, or by 0.3 for an early metal's d and 0.7 for a metal's p."}, "notes": ["Our DFT code projects the states on free atoms' orbitals, made orthogonal by Löwdin's method, and our own script averages over energy, so counts and shares are approximate.", "A shell's centre is the mean energy of the middle 80% of its filled states, over all its element's atoms, and its marks are the means around their 10% and 90% points. Its count includes its share of the bonds, so a formally empty shell has one too.", "Energies are from the Fermi level, and states are counted down to −12 eV, or −17 for Tl 6s, Tl 6p and Se 4p. A shell may have gaps between its marks, so its centre is a mean and needn't be a level. Weight in a distant band can pull a mark far out, and the centre too.", "Densities of states are of both spins, and are converged to about 5%, except beside narrow peaks and in dips. Those at the Fermi level are averaged over about 0.1 eV, so beside a steep edge they take in its tail.", "The rest of the states lies in shells that aren't named, such as most elements' outer s, or in no orbital, as between the atoms. Most metals' empty p shells aren't projected on, so their neighbours' counts and shares take in part of that weight.", "These states are calculated without spin–orbit coupling, which would split Se 4p and Tl 6p.", "The remaining notes are on the crystal's structure and ground state.", "Without a U, r²SCAN can turn an insulating sulfide or selenide with moments into a metal, as r²SCAN did GaV₄S₈ in our tests, though most such metals had no gap in HSE06 either.", "r²SCAN can give a metal moments that are too large, or that the real one lacks, and can choose the wrong order."], "values": {"filled_shells": {"Tl 6s": {"electrons_per_atom": 1.9, "centre_eV": -5.1, "lower_mark_eV": -6.7, "upper_mark_eV": -2.0}, "Tl 6p": {"electrons_per_atom": 1.0, "centre_eV": null, "lower_mark_eV": null, "upper_mark_eV": -0.8}, "Ni 3d": {"electrons_per_atom": 8.7, "centre_eV": -2.2, "lower_mark_eV": -4.2, "upper_mark_eV": -0.7}, "Mn 3d": {"electrons_per_atom": 5.3, "centre_eV": -3.42, "lower_mark_eV": -4.6, "upper_mark_eV": -1.7}, "Se 4p": {"electrons_per_atom": 4.6, "centre_eV": -3.23, "lower_mark_eV": -5.5, "upper_mark_eV": -0.8}}, "states_at_the_fermi_level_per_eV_per_atom": 0.44, "mean_states_per_eV_per_atom_in_ranges_from_the_fermi_level": {"−1.5 to 0 eV": 0.71, "−0.3 to 0 eV": 0.52, "0 to 0.3 eV": 0.4, "0 to 1.5 eV": 0.38}, "shares_at_the_fermi_level_percent": {"Se 4p": 48, "Ni 3d": 29, "Mn 3d": 12, "Tl 6p": 5, "Tl 6s": 2, "the rest": 5}, "states_at_the_fermi_level_per_eV_per_atom_of_its_element": {"Tl 6s": 0.05, "Tl 6p": 0.14, "Ni 3d": 0.76, "Mn 3d": 0.32, "Se 4p": 0.43}}, "structure": {"cell": {"a": 7.859, "b": 3.712, "c": 10.328, "beta": 111.88}, "sites": [["Tl", "2e", 0.0186, 0.25, 0.2974], ["Ni", "2e", 0.5195, 0.25, 0.5911], ["Mn", "2e", 0.477, 0.25, 0.1549], ["Se", "2e", 0.3208, 0.25, 0.8809], ["Se", "2e", 0.6724, 0.25, 0.4279], ["Se", "2e", 0.7294, 0.25, 0.8238]], "relaxed_in": "r²SCAN", "starting_structure": "a calculated one from the Open Quantum Materials Database"}, "ground_state": {"method": "r²SCAN", "program": "our DFT code", "energy_above_hull_meV_per_atom": 65, "magnetic_order": "ferrimagnetic"}, "notes_on_the_results": {"notes": ["Part of Tl 6p lies far down, among the s bands, which pull its lower mark down to −13.5 eV, and can pull its centre too, which comes out at −5.07 eV, so neither is given as a value.", "Within 1.5 eV of the Fermi level the density of states, per eV and atom and averaged over about 0.1 eV, is highest (1.00) at −0.85 eV. Within 1.5 eV of the Fermi level it is lowest (0.20) at +1.20 eV."]}, "run_times": {"this_property": ["Our DFT code, r²SCAN single point with density of states (12 atoms, 200 k-points, 1,134-point k-mesh for the density of states, spin-polarised): 3.0 min on 16 vCPUs (Intel Xeon)."]}}